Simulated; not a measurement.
{"formula": "C7H6Cl2N4", "space_group": "P2_1/c", "property": "point defect", "of": {"defect": "S on Cl's site", "site": ["Cl", "4e", 0.3892, 0.1036, 0.7794]}, "method": {"name": "HSE06 supercell at one k-point, with the atoms held where r²SCAN+rVV10 left them after a search in PBEsol, and corrected for its size", "program": "VASP 6.6.1, with our DFT code for the band gap and the permittivities, our DFT code for the search for higher spins, and pydefect 0.10.1 for the correction"}, "notes": ["Charges from +1 to −1 were calculated, in a supercell of 228 atoms whose images lie 10.0 Å apart. There, at one mean-value k-point, away from Γ, VASP relaxed eleven defect structures with PBEsol, and then, with r²SCAN+rVV10, the best at each charge that the defect held. A relaxation stops, often at its first step in the second functional, once it is predicted to gain under 4 meV more in the first or 8 meV in the second, and that gain is counted. One that runs out of steps may have up to 50 meV left. The size correction (after Kumagai and Oba) uses a static permittivity of 2.7 to 3.8 by axis. Of two sites it is on the one that is lowest at a charge of −1, by 0.65 eV in PBEsol. Its other charges were started only there, and on another site its levels may differ.", "Only the nearest neighbours are listed, so longer bonds may be left out.", "The remaining notes are on the crystal's structure and ground state.", "In a crystal of molecules, the gap in r²SCAN+rVV10 was typically 35 to 45% narrower than by G₀W₀ in our tests."], "caution": "Some of these results are doubtful; see the notes after them.", "values": {"host_band_gap_eV": 3.65, "stable_charges": [1, 0, -1], "transition_levels": [{"charges": "+1/0", "above_valence_band_eV": null, "below_conduction_band_eV": null}, {"charges": "0/-1", "above_valence_band_eV": 2.27, "below_conduction_band_eV": 1.38}]}, "structure": {"cell": {"a": 4.127, "b": 10.005, "c": 21.21, "beta": 98.42}, "sites": [["C", "4e", 0.0611, 0.0022, 0.418], ["C", "4e", 0.0725, 0.0125, 0.9248], ["C", "4e", 0.1717, 0.0027, 0.1258], ["C", "4e", 0.1542, 0.1389, 0.4378], ["C", "4e", 0.1704, 0.1426, 0.9438], ["C", "4e", 0.2816, 0.1366, 0.1513], ["C", "4e", 0.3112, 0.6176, 0.6553], ["H", "4e", 0.1573, 0.2154, 0.1216], ["H", "4e", 0.1809, 0.5678, 0.9532], ["H", "4e", 0.2032, 0.0113, 0.5908], ["H", "4e", 0.1988, 0.5719, 0.4496], ["H", "4e", 0.2301, 0.1488, 0.2001], ["H", "4e", 0.5456, 0.1496, 0.1531], ["N", "4e", 0.0108, 0.2481, 0.9107], ["N", "4e", 0.2315, 0.74, 0.6387], ["N", "4e", 0.3879, 0.1742, 0.4842], ["N", "4e", 0.4001, 0.19, 0.9887], ["Cl", "4e", 0.2059, 0.5389, 0.8433], ["Cl", "4e", 0.3892, 0.1036, 0.7794]], "relaxed_in": "r²SCAN+rVV10", "starting_structure": "a measured one from the Crystallography Open Database"}, "ground_state": {"method": "r²SCAN+rVV10", "program": "our DFT code", "energy_above_hull_meV_per_atom": 360, "magnetic_order": "none"}, "notes_on_the_results": {"notes": ["VASP then ran HSE06 on three of the defect's structures and on the perfect cell, with the atoms held. Those are the states that were stable in r²SCAN or might become so, and the hybrid hasn't tested any other charge. The valence-band top is the perfect cell's highest level, moved by r²SCAN's step from its k-point to the true top, and the gap of 3.6 eV is HSE06's by our DFT code.", "As the Fermi level rises through the gap, the defect's charge goes from +1 to 0, then −1. (0/−1) lies 2.27 eV above the valence-band top and 1.38 eV below the conduction-band bottom.", "At a charge of −1, it has 1 C at 1.70 Å, where Cl had 1 C at 1.72 Å. At a charge of 0, with one unpaired electron and 55% of the atoms' spin on one S, it has 1 C at 1.71 Å, where Cl had 1 C at 1.72 Å. At a charge of +1, it has 1 C at 1.77 Å and 1 Cl at 2.04 Å, where Cl had 1 C at 1.72 Å, and one Cl atom has moved 1.4 Å towards the defect's site.", "Where a closed shell's last filled and first empty orbitals lay close in energy and were at least partly localised, our DFT code relaxed it in r²SCAN+rVV10 both without spin and as a triplet. For the charge of +1, where they lay 0.46 eV apart, the triplet lies 1.23 eV higher than the closed shell once the spread carriers have moved with the band edges (0.86 eV higher before). For the charge of −1, where they lay 0.59 eV apart, the triplet lies 1.70 eV higher than the closed shell once the spread carriers have moved with the band edges (1.31 eV higher before). The triplet at +1 was not run in HSE06. The triplet at −1 was not run in HSE06. No state with opposed spins and no net moment was sought.", "At a charge of +1, HSE06 leaves a force of 0.7 eV/Å, net of any in the perfect cell, on an atom, so that state might gain up to some tenths of an eV by relaxing.", "HSE06 often makes so wide a gap too narrow, by a few tenths of an eV or, in the widest, by over 2 eV, so levels may lie further from one edge or both than is given, and one just inside the true gap may be missed.", "At one or more charges, the potentials at the distant atoms, on which the correction for the supercell's size is aligned, disagree among themselves. So that correction is unusually uncertain there, and the values that it's likeliest to spoil aren't given.", "The remaining notes are on the crystal's structure and ground state.", "Its volume ends 6% smaller than in the measured structure from which it began. The calculation leaves out thermal and zero-point expansion."], "on_the_method": {"known_error": "Only two deep acceptors' levels were checked, which were 0.06 and 0.13 eV deeper than measured."}}, "run_times": {"this_property": ["Our DFT code, r²SCAN single point, 2 runs (76 atoms): 12 s (12 k-points) and 17 s (48 k-points) on 16 vCPUs (Intel Xeon).", "Our DFT code, r²SCAN single point with band energies, 4 runs (76 atoms): from 11 s (12 k-points, bands at 8 k-points) to 31 s (12 k-points, bands at 42 k-points) on 16 vCPUs (Intel Xeon), summing to 70 s.", "Our DFT code, HSE06 single point with band energies (76 atoms, 10 k-points, bands at 2 k-points): 4.5 min on 32 vCPUs (Intel Xeon).", "Our DFT code, r²SCAN DFPT Γ-point phonons, permittivity and Born charges with their ground state (76 atoms, 20 k-points, further k-points of its own for the field's response): 4.7 min on 16 vCPUs (Intel Xeon).", "pydefect, finite-size charge corrections, 14 runs: 3 to 7 s each on 4 vCPUs, summing to 59 s.", "Our DFT code, r²SCAN+rVV10 relaxation of a supercell's atoms, to compare its spins, 2 runs (228 atoms, 1 k-point): 4.6 min (4 steps) and 6.3 min (5 steps) on 4 vCPUs (Intel Xeon).", "Our DFT code, r²SCAN+rVV10 relaxation of a supercell's atoms, to compare its spins, 2 runs (228 atoms, 1 k-point, spin-polarised, 8 steps): 11 to 21 min each on 16 vCPUs (Intel Xeon).", "Its runs, timed or not, include those on the perfect crystal, and the semilocal search for the defect's structures."]}}